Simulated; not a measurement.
{"formula": "Cu3SiO4", "space_group": "I-42m", "property": "surface energy and work function", "of": {"face": "(1 1 2)", "terminations": ["O, with Cu3Si at 1.64 Å beneath it as cut", "3 O, with Cu3Si at 0.55 Å beneath it as cut"]}, "method": {"name": "r²SCAN on a slab", "program": "dft", "known_error": "In our r²SCAN tests on four faces of Fe and Ni, work functions were 0.25 to 1.0 eV too low, and Fe's mean surface energy matched measurement; other magnets' are untested."}, "notes": ["The slab was started in the crystal's magnetic order, and no other was tried at the face.", "The surface stress is rough: in our test on one face of a metal, it went from 0.8 to 1.9 N/m with the mesh and the thickness.", "The moments are sizes, for each element's outermost atoms, however deep those lie. Each is within a sphere whose radius is about 0.4 of its atom's shortest bond, so a change in that bond at the face changes the value by that alone.", "The cut breaks 17.5 Cu–O (2.03 to 2.04 Å) bonds per nm², for the two new faces together.", "The slab's two sides differ, so its energy and stress are their means, and any pair of numbers is in the order of the terminations.", "The slab is bare and stoichiometric. A learned potential (PET-OMat) chose its cut and starting positions, from which r²SCAN relaxed it, with its middle held. A reconstruction may have been missed, and no other thickness was tried.", "The remaining notes are on the crystal's structure and ground state.", "r²SCAN binds monovalent Cu in oxides too weakly against divalent Cu and the metal, by about 0.1 eV for each Cu atom in our test against measurement. So it makes Cu₂O unstable against CuO and Cu, though the real one is stable.", "Without a U, r²SCAN can turn an insulating oxide or halide with moments into a metal.", "r²SCAN can give a metal moments that are too large, or that the real one lacks, and can choose the wrong order."], "caution": "Some of these results are doubtful; see the notes after them.", "values": {"mean_surface_energy_J_per_m2": 0.8, "work_function_eV": [7.67, 5.31], "mean_tensile_surface_stress_averaged_over_directions_N_per_m": 0.4, "outer_atoms_move_out_from_slab_middle_A": [{"O": 0.12}, {"O": {"least": -0.2, "greatest": -0.01}}], "moment_within_spheres_of_topmost_atoms_μB": [{"Cu": 0.25}, {"Cu": 0.16}], "their_moment_within_spheres_in_the_crystal_μB": [{"Cu": 0.27}, {"Cu": 0.27}]}, "structure": {"cell": {"a": 4.44, "c": 8.912}, "sites": [["Cu", "2a", 0, 0, 0], ["Cu", "4d", 0, 0.5, 0.25], ["Si", "2b", 0, 0, 0.5], ["O", "8i", 0.2137, 0.2137, 0.3947]], "relaxed_in": "r²SCAN", "starting_structure": "a calculated one from the Open Quantum Materials Database", "slab": {"atoms": 32, "thickness_A": 10.3, "surface_cell": {"a": 5.45, "b": 6.28, "gamma": 90.0}}}, "ground_state": {"method": "r²SCAN", "program": "dft", "energy_above_hull_meV_per_atom": 144, "magnetic_order": "ferromagnetic", "kind_of_order_is_decided_in_this_method": false}, "notes_on_the_results": {"notes": ["Relaxed in a learned potential, the crystal itself gains a little by distorting, which may have lowered this surface energy by up to 0.07 J/m².", "Another cut of this face gives 0.73 J/m², as the mean of its two sides.", "The remaining notes are on the crystal's structure and ground state.", "The magnetic order is undecided, since the lowest states are too close to rank with confidence.", "The Cu ions lie on a symmetry axis and, by a rough count from the net moment, may have their d level partly filled, and no run started from a Jahn–Teller distortion that alternates from ion to ion. So r²SCAN could have missed a gap that needs such a distortion, or an order of the orbitals or charges."]}, "run_times": {"this_property": ["The learned potential PET-OMat, first guess at the structure, which DFT may not use (8 atoms): 11 s on 4 vCPUs (Intel Xeon).", "The learned potential PET-OMat, screening and relaxations of candidate slabs, 4 runs (at most 96 atoms): from 80 s (1 face) to 11 min (12 faces) on 16 vCPUs (AMD EPYC), summing to 19 min.", "r²SCAN relaxation in a fixed cell, 6 runs (spin-polarised, cell with vacuum): from 93 s (32 atoms, 42 k-points, 6 steps) to 3.5 min (56 atoms, 36 k-points, 6 steps) on 16 vCPUs (AMD EPYC), summing to 18 min.", "r²SCAN single point, 11 runs (spin-polarised): from 27 s (8 atoms, 2,916 k-points) to 5.4 min (56 atoms, 81 k-points, cell with vacuum) on 16 vCPUs, summing to 29 min.", "Together these used 18 vCPU-hours.", "These runs were for 6 cuts of its faces together."]}}